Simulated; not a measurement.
{"formula": "CsGaCr2O8", "space_group": "C2/m", "property": "relaxed structure and formation energy", "method": {"name": "r²SCAN", "program": "dft", "known_error": "On oxides and halides in our tests, it missed measured formation enthalpies by 0.07 eV per atom and volumes by 1% on average. Its competing phases and elements may have used any of our builds. Put on one zero, their energies agreed within 0.13 meV per atom in nine of ten, but about one magnetic run in fifty ended in another state."}, "notes": ["The hull is built from a list of measured and predicted phases of these elements, in the same method. Most of those were relaxed by a learned potential and then loosely by DFT, which in a few left the potential's cell as it was.", "In our tests the cohesive energies of 22 transition metals missed by 0.4 eV per atom on average, and a compound carries its elements' errors in proportion.", "A label such as O1 counts that element's sites, in the structure's order.", "In a chromate or an alkali metal's vanadate, the gap in r²SCAN can be too wide, as four were by 15 to 23% in our tests."], "structure": {"cell": {"a": 8.659, "b": 5.453, "c": 8.467, "beta": 96.25}, "sites": [["Cs", "2a", 0, 0, 0], ["Ga", "2c", 0, 0, 0.5], ["Cr", "4i", 0.3773, 0, 0.6847], ["O", "4i", 0.2264, 0, 0.5512], ["O", "4i", 0.3272, 0, 0.8611], ["O", "8j", 0.017, 0.2498, 0.3368]], "relaxed_in": "r²SCAN", "before_relaxation": {"source": "a guess, made by putting other elements into a known structure and scaling its cell", "space_group": "C2/m", "cell": {"a": 8.745, "b": 5.516, "c": 8.088, "beta": 95.47}, "sites": [["Cs", "2a", 0, 0, 0], ["Ga", "2c", 0, 0, 0.5], ["Cr", "4i", 0.3756, 0, 0.697], ["O", "4i", 0.2272, 0, 0.5535], ["O", "4i", 0.3211, 0, 0.8835], ["O", "8j", 0.0176, 0.2484, 0.3252]]}}, "values": {"formation_energy_eV_per_atom": -1.979, "energy_above_hull_meV_per_atom": 0, "cohesive_energy_eV_per_atom": 4.75, "band_gap_eV": 2.69, "gap_is_direct": false, "least_direct_gap_eV": 2.82, "density_g_per_cm3": 3.63, "volume_Å3_per_atom": 16.56, "magnetic_order": "none", "dimensions_of_bonding": 3, "is_polar": false, "nearest_neighbours_Å": {"Cr–O": 1.6, "Ga–O": 1.96, "Cs–O": 3.15}, "neighbours": {"Cs": "10 O (4 at 3.15, 2 at 3.18 and 4 at 3.27 Å)", "Ga": "6 O at 1.96 Å [GaO₆ octahedron]", "Cr": "4 O (1 at 1.60, 1 at 1.63 and 2 at 1.66 Å) [CrO₄ tetrahedron]", "O1": "1 Cr at 1.63 Å and 1 Ga at 1.96 Å (Cr–O–Ga 149°)", "O2": "1 Cr at 1.60 Å and 3 Cs (1 at 3.18 and 2 at 3.27 Å)", "O3": "1 Cr at 1.66 Å, 1 Ga at 1.96 Å (Cr–O–Ga 137°) and 1 Cs at 3.15 Å"}, "shortest_distances_of_other_pairs_Å": {"Ga–Cr": 3.37, "Cs–Cr": 3.88, "Cr–Cr": 3.97}, "lowest_mixture_of_other_formulas": [{"formula": "CsCr3O8", "space_group": "C2/m", "share_of_atoms": 0.5, "formation_energy_eV_per_atom": -2.076, "structure_is_by_analogy": true}, {"formula": "Cs2Cr2O7", "space_group": "C2/c", "share_of_atoms": 0.229, "formation_energy_eV_per_atom": -2.046, "structure_is_by_analogy": true}, {"formula": "Ga2O3", "space_group": "C2/m", "share_of_atoms": 0.208, "formation_energy_eV_per_atom": -2.087, "structure_is_from": "the Materials Project"}, {"formula": "O2", "space_group": "C2/m", "share_of_atoms": 0.062, "formation_energy_eV_per_atom": -0.028, "structure_is_from": "the Materials Project"}], "energy_above_that_mixture_meV_per_atom": -35}, "notes_on_the_results": {"notes": ["DFT reaches this structure both by itself and after a learned potential has taken the relaxation's first steps. No distortion of lower symmetry was looked for, except any that an order of spins or orbitals brings, so the crystal may be unstable against one.", "Through its 6 O, Ga shares corners with 6 Cr. Through its 4 O, Cr shares corners with 3 Ga. That count leaves out Cs.", "The formation energy is relative to bcc Cs, α-Ga, antiferromagnetic bcc Cr and O₂ molecules.", "The CsCr₃O₈ in the mixture lies 7 meV per atom below a measured form, which is in space group Pnma (COD 1542252).", "Another structure of this formula, one from Alexandria in space group P-3, lies 3 meV per atom above the crystal, which counts as a tie, and has nearly the same volume.", "No moments survive from a start with parallel spins.", "The band gap is indirect, from the zone-boundary point k = (0, 0, 0.5) to a point near k = (0, 0.67, 0). The least direct gap lies at the zone-boundary point k = (1, 0, 0). Here k is in the reciprocal axes of the conventional cell."]}, "run_times": {"relaxation_and_ground_state": ["The learned potential PET-OMat, first guess at the structure, which DFT may not use (12 atoms): 11 s on 4 vCPUs (Intel Xeon).", "r²SCAN single point, 3 runs (12 atoms): from 12 s (50 k-points, spin-polarised) to 14 s (243 k-points) on 4 vCPUs (AMD EPYC), summing to 38 s.", "r²SCAN relaxation, 2 runs (12 atoms): 13 s (30 k-points, 6 steps) and 16 s (50 k-points, 7 steps) on 4 vCPUs (AMD EPYC).", "r²SCAN single point with band energies, 2 runs (12 atoms, 50 k-points): 8 s (bands at 51 k-points) and 12 s (bands at 80 k-points) on 4 vCPUs (AMD EPYC).", "Together these used 6.5 vCPU-minutes."]}}